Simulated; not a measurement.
{"formula": "CrCo4Ni", "space_group": "P4/mmm", "property": "plasma frequency and Fermi velocity", "method": {"name": "r²SCAN", "program": "The DFT code and BoltzTraP2 26.3.1", "known_error": "In our tests on 28 metals, its plasma frequencies missed the measured ones by 13% in the median and were mostly too high, most of all in the magnets Fe and FeSn, at 1.7 and 2.6 times the measured."}, "notes": ["BoltzTraP2 interpolated the bands from 693 irreducible k-points. The sums over the Fermi surface are at 300 K, without spin–orbit coupling. The plasma frequency is Drude's, unscreened. All electrons are taken to have one mean free path λ, which isn't calculated. Correlations that make electrons heavier are left out.", "These are the figures of the magnetic order that is given, and can change much with that order.", "The remaining notes are on the crystal's structure and ground state.", "r²SCAN puts the magnetic metals Cr, Fe and Co too low in energy beside many of their compounds, so one that has been made can seem unstable, most of all where that element is among its competing phases.", "r²SCAN can give a metal moments that are too large, or that the real one lacks, and can choose the wrong order."], "caution": "The crystal's structure or ground state is in some doubt; see the notes after the results.", "values": {"plasma_frequency_eV": 5.4, "rms_fermi_velocity_1e5_m_per_s": 3.67, "resistivity_times_mean_free_path_1e-16_ohm_m2": 6.97, "lowest_plasma_frequency_eV": 4.66, "highest_plasma_frequency_eV": 5.74, "resistivity_times_mean_free_path_along_best_axis_1e-16_ohm_m2": 6.09, "resistivity_times_mean_free_path_along_worst_axis_1e-16_ohm_m2": 9.81, "spin_polarisation_of_current_percent": 4}, "structure": {"cell": {"a": 2.462, "c": 10.683}, "sites": [["Cr", "1a", 0, 0, 0], ["Co", "2g", 0, 0, 0.3342], ["Co", "2h", 0.5, 0.5, 0.173], ["Ni", "1d", 0.5, 0.5, 0.5]], "relaxed_in": "r²SCAN", "starting_structure": "a calculated one from the Alexandria database"}, "ground_state": {"method": "r²SCAN", "program": "dft", "energy_above_hull_meV_per_atom": 148, "magnetic_order": "ferromagnetic", "kind_of_order_is_decided_in_this_method": false}, "notes_on_the_results": {"notes": ["The plasma frequency is 5.74 eV in the ab plane and 4.66 along c, with a root mean square of 5.40.", "The resistivity times λ is 6.09 × 10⁻¹⁶ Ω m² in the ab plane and 9.81 along c, with a harmonic mean of 6.97.", "The mean plasma frequency is 3.90 eV for the majority spin and 3.74 eV for the minority spin, which add in squares. In these sums the two spins have 0.32 and 0.57 states per eV and atom, with root-mean-square velocities of 4.43 and 3.17 × 10⁵ m/s. With one relaxation time, the current's spin polarisation is 4%, in favour of the majority spin.", "The remaining notes are on the crystal's structure and ground state.", "The magnetic order is undecided, since the lowest states are too close to rank with confidence."]}, "run_times": {"this_property": ["r²SCAN single point with band energies (6 atoms, 1,568 k-points, bands at 112 k-points, spin-polarised): 39 s on 4 vCPUs (AMD EPYC).", "r²SCAN single point with band energies, 5 runs (6 atoms, 1,568 k-points, spin-polarised): from 12 s (bands at 346 k-points) to 20 s (bands at 320 k-points) on 16 vCPUs (AMD EPYC), summing to 84 s.", "BoltzTraP2, band interpolation and Boltzmann transport, 3 runs (6 atoms, 20 bands): from 16 s (112 irreducible k-points) to 24 s (693 irreducible k-points) on 4 vCPUs (AMD EPYC), summing to 60 s.", "Together these used 29 vCPU-minutes."]}}